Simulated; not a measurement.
{"formula": "LaCoZn2", "space_group": "Cmcm", "property": "surface energy and work function", "of": {"face": "(0 0 1)", "termination": "Zn, with LaCo at 1.55 Å beneath it as cut"}, "method": {"name": "r²SCAN on a slab", "program": "dft", "known_error": "In our r²SCAN tests on four faces of Fe and Ni, work functions were 0.25 to 1.0 eV too low, and Fe's mean surface energy matched measurement; other magnets' are untested."}, "notes": ["The slab was started in the crystal's magnetic order, and no other was tried at the face.", "The surface stress is rough: in our test on one face of a metal, it went from 0.8 to 1.9 N/m with the mesh and the thickness.", "The moments are sizes, for each element's outermost atoms, however deep those lie. Each is within a sphere whose radius is about 0.4 of its atom's shortest bond, so a change in that bond at the face changes the value by that alone.", "The cut breaks 20.7 La–Zn (3.24 Å), 10.3 Co–Zn (2.61 Å), 10.3 Zn–Zn (2.67 Å) and 5.2 La–La (3.96 Å) bonds per nm², for the two new faces together.", "The slab is bare and stoichiometric. A learned potential (PET-OMat) chose its cut and starting positions, from which r²SCAN relaxed it. A reconstruction may have been missed, and no other thickness was tried.", "The remaining notes are on the crystal's structure and ground state.", "r²SCAN puts the magnetic metals Cr, Fe and Co too low in energy beside many of their compounds, so one that has been made can seem unstable, most of all where that element is among its competing phases.", "r²SCAN can give a metal moments that are too large, or that the real one lacks, and can choose the wrong order."], "caution": "The crystal's structure or ground state is in some doubt; see the notes after the results.", "structure": {"cell": {"a": 3.95, "b": 9.792, "c": 7.676}, "sites": [["La", "4c", 0, 0.0495, 0.25], ["Co", "4c", 0, 0.7941, 0.25], ["Zn", "8f", 0, 0.3331, 0.0485]], "relaxed_in": "r²SCAN", "starting_structure": "a calculated one from the Alexandria database", "slab": {"atoms": 32, "thickness_A": 15.4, "surface_cell": {"a": 3.95, "b": 9.79, "gamma": 90.0}}}, "values": {"surface_energy_J_per_m2": 1.17, "work_function_eV": 3.87, "tensile_surface_stress_averaged_over_directions_N_per_m": 0.7, "outer_atoms_move_out_from_slab_middle_A": {"Zn": -0.2}, "moment_within_spheres_of_topmost_atoms_μB": {"Co": 0.02}, "their_moment_within_spheres_in_the_crystal_μB": {"Co": 1.09}}, "ground_state": {"method": "r²SCAN", "program": "dft", "energy_above_hull_meV_per_atom": 91, "magnetic_order": "antiferromagnetic", "kind_of_order_is_decided_in_this_method": false}, "notes_on_the_results": {"notes": ["The remaining notes are on the crystal's structure and ground state.", "The magnetic order is undecided, since the lowest states are too close to rank with confidence."]}, "run_times": {"this_property": ["The learned potential PET-OMat, first guess at the structure, which DFT may not use (16 atoms): 15 s on 4 vCPUs (AMD EPYC).", "The learned potential PET-OMat, screening and relaxations of candidate slabs, 3 runs (at most 96 atoms): from 40 s (1 face) to 7.4 min (13 faces) on 16 vCPUs (AMD EPYC), summing to 9.4 min.", "r²SCAN relaxation in a fixed cell, 3 runs (spin-polarised, cell with vacuum): from 87 s (32 atoms, 50 k-points, 5 steps) to 5.7 min (48 atoms, 20 k-points, 6 steps) on 16 vCPUs (Intel Xeon), summing to 8.7 min.", "r²SCAN single point, 6 runs (spin-polarised): from 62 s (16 atoms, 756 k-points) to 5.7 min (48 atoms, 48 k-points, cell with vacuum) on 16 vCPUs (Intel Xeon), summing to 12 min.", "Together these used 8.1 vCPU-hours.", "These runs were for 3 cuts of its faces together."]}}